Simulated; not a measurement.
{"formula": "NaHg", "space_group": "Cmcm", "property": "Bader charges", "method": {"name": "r²SCAN, with Bader's analysis of the density", "program": "our DFT code", "known_error": "In our tests on over 100 crystals, our DFT code's and VASP's mean charges of an element differed by 0.01 e in the median, and by about 0.3 e at most, in perchlorates, where our DFT code's match a calculation with all the electrons."}, "notes": ["A Bader charge is not an oxidation state: in a salt it's usually smaller, and in an alloy it also counts how the atoms share the space.", "Our own script averages the atoms' charges, and gives any maximum of the density on a bond between two like atoms of a non-metal or metalloid to those atoms.", "Electrons between the atoms, as in an electride, count as an atom's unless the density has a maximum there.", "The values leave out spin–orbit coupling."], "structure": {"cell": {"a": 7.171, "b": 10.772, "c": 5.203}, "sites": [["Na", "4c", 0, 0.1259, 0.25], ["Na", "4c", 0, 0.6819, 0.25], ["Hg", "8g", 0.2096, 0.4119, 0.25]], "relaxed_in": "r²SCAN", "starting_structure": "a measured one from the Crystallography Open Database"}, "values": {"mean_charges_e": {"Na": 0.78, "Hg": -0.78}, "mean_basin_volumes_Å3": {"Na": 10.4, "Hg": 39.8}}, "ground_state": {"method": "r²SCAN", "program": "our DFT code", "energy_above_hull_meV_per_atom": 0, "magnetic_order": "none"}, "run_times": {"this_property": ["Our DFT code, r²SCAN single point with Bader charges (8 atoms, 420 k-points): 14 s on 4 vCPUs (AMD EPYC)."]}}